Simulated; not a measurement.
{"formula": "(O2)ZrF5", "space_group": "Cmmm", "property": "dielectric response", "method": {"name": "PBEsol perturbation theory, at 0 K", "program": "dft", "known_error": "In our tests of PBEsol on magnetic insulators, nearly all with a U, the electronic permittivity was typically 17% above the measured one (17 crystals, whose mean errors ran from 5 to 40%), and the static one typically 15% off, mostly too high, and at worst by about 43% (19, many measured at room temperature), but no tested crystal was made of layers or chains."}, "notes": ["The remaining notes are on the crystal's structure and ground state.", "Where the moments lie on non-metals, the gap in r²SCAN+rVV10 can be far narrower than a hybrid functional's.", "r²SCAN+rVV10 can choose the wrong magnetic order, or give one to a crystal that really has none."], "caution": "The crystal's structure or ground state is in some doubt; see the notes after the results.", "structure": {"cell": {"a": 6.711, "b": 9.348, "c": 7.079}, "sites": [["Zr", "4i", 0, 0.3074, 0], ["O", "4j", 0, 0.4388, 0.5], ["O", "4k", 0, 0, 0.419], ["F", "4l", 0, 0.5, 0.164], ["F", "8n", 0, 0.2462, 0.2788], ["F", "8p", 0.1981, 0.1312, 0]], "relaxed_in": "r²SCAN+rVV10", "starting_structure": "a calculated one from the Alexandria database"}, "values": {"static_permittivity": null, "electronic_permittivity": null, "ionic_permittivity": null, "refractive_index": null, "principal_refractive_indices": null, "birefringence": null, "reflectance_below_the_gap": null, "electronic_polarisability_Å3_per_formula_unit": null, "static_permittivity_tensor": null, "electronic_permittivity_tensor": null, "born_charges_e": null, "infrared_active_frequencies_cm-1": null, "permittivity_that_each_adds": null, "other_optical_frequencies_cm-1": null, "highest_polar_longitudinal_frequency_cm-1": null}, "ground_state": {"method": "r²SCAN+rVV10", "program": "dft", "energy_above_hull_meV_per_atom": 67, "magnetic_order": "ferromagnetic", "kind_of_order_is_decided_in_this_method": false}, "notes_on_the_results": {"notes": ["No permittivity is given. In r²SCAN+rVV10 the gap is under 0.3 eV, so the crystal was relaxed again in PBEsol. These results are for that crystal, and the structure that is given is the one from which it began. The new cell is 2.1% larger. In PBEsol the crystal has no gap, so it screens a steady field completely.", "The remaining notes are on the crystal's structure and ground state.", "The magnetic order is undecided, since the lowest states are too close to rank with confidence.", "The gap depends on the order: in r²SCAN+rVV10 and on the same k-points, another state, with opposed spins and no net moment, has a gap that is 0.08 eV wider."]}, "run_times": {"this_property": ["PBEsol single point (16 atoms, 48 k-points, spin-polarised): 6 s on 4 vCPUs (AMD EPYC).", "PBEsol relaxation, 2 runs (16 atoms, spin-polarised): 9 s (192 k-points, 7 steps) and 24 s (384 k-points, 2 steps) on 16 vCPUs.", "PBEsol single point with band energies, 3 runs (16 atoms, 384 k-points, spin-polarised): from 13 s (bands at 21 k-points) to 30 s (bands at 188 k-points) on 16 vCPUs, summing to 60 s.", "Together these used 25 vCPU-minutes."]}}